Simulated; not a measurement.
{"formula": "Mg6Cd2Ga", "space_group": "P-62m", "property": "relaxed structure and formation energy", "method": {"name": "r²SCAN", "program": "dft", "known_error": "On alloys and other crystals with few anions or none in our tests, it missed measured formation enthalpies by 0.05 eV per atom and volumes by 1.5% on average. Its competing phases and elements may have used any of our builds. Put on one zero, their energies agreed within 0.13 meV per atom in nine of ten, but about one magnetic run in fifty ended in another state."}, "notes": ["The hull is built from a list of measured and predicted phases of these elements, in the same method. Most of those were relaxed by a learned potential and then loosely by DFT, which in a few left the potential's cell as it was.", "The states at the Fermi level are averaged over about 0.1 eV.", "A label such as Mg1 counts that element's sites, in the structure's order.", "The formation energy is relative to hcp Mg, hcp Cd and α-Ga.", "Our list of phases has no other structure of this formula, so none was compared."], "caution": "Some of these results are doubtful; see the notes after them.", "values": {"formation_energy_eV_per_atom": -0.115, "energy_above_hull_meV_per_atom": 0, "cohesive_energy_eV_per_atom": 1.81, "band_gap_eV": 0.0, "states_at_fermi_level_per_eV_per_atom": 0.35, "unenhanced_sommerfeld_coefficient_mJ_per_K2_per_mol_of_atoms": 0.83, "density_g_per_cm3": 3.89, "volume_Å3_per_atom": 20.89, "magnetic_order": "none", "dimensions_of_bonding": 3, "is_polar": false, "nearest_neighbours_Å": {"Mg–Ga": 2.8, "Mg–Cd": 2.94}, "neighbours": {"Mg1": "2 Ga at 2.80 Å, 2 Cd at 2.94 Å and 8 Mg (4 at 3.18, 2 at 3.28 and 2 at 3.32 Å) [anticuboctahedron]", "Mg2": "1 Ga at 3.01 Å, 4 Cd at 3.05 Å and 8 Mg (4 at 3.18, 2 at 3.28 and 2 at 3.32 Å)", "Cd": "9 Mg (3 at 2.94 and 6 at 3.05 Å) and 2 Cd at 3.32 Å", "Ga": "9 Mg (6 at 2.80 and 3 at 3.01 Å) and 2 Ga at 3.32 Å"}, "lowest_mixture_of_other_formulas": [{"formula": "Mg2Cd", "space_group": "P-62m", "share_of_atoms": 0.5, "formation_energy_eV_per_atom": -0.092, "structure_is_from": "Alexandria"}, {"formula": "Mg5Ga2", "space_group": "Ibam", "share_of_atoms": 0.389, "formation_energy_eV_per_atom": -0.142, "structure_is_from": "the Materials Project"}, {"formula": "MgCd", "space_group": "Pmma", "share_of_atoms": 0.111, "formation_energy_eV_per_atom": -0.104, "structure_is_from": "the Materials Project"}], "energy_above_that_mixture_meV_per_atom": -3}, "structure": {"cell": {"a": 8.089, "c": 3.318}, "sites": [["Mg", "3f", 0.2783, 0, 0], ["Mg", "3g", 0.628, 0, 0.5], ["Cd", "2c", "1/3", "2/3", 0], ["Ga", "1b", 0, 0, 0.5]], "relaxed_in": "r²SCAN", "before_relaxation": {"source": "a calculated one from the Alexandria database", "space_group": "P-62m", "cell": {"a": 7.65, "c": 3.934}, "sites": [["Mg", "3f", 0.2509, 0, 0], ["Mg", "3g", 0.6119, 0, 0.5], ["Cd", "2c", "1/3", "2/3", 0], ["Ga", "1b", 0, 0, 0.5]]}}, "notes_on_the_results": {"notes": ["DFT reaches this structure both by itself and after a learned potential has taken the relaxation's first steps. No distortion of lower symmetry was looked for, except any that an order of spins or orbitals brings, so the crystal may be unstable against one.", "The crystal's relaxation moved far from the starting structure.", "The relaxed crystal is itself among the listed phases, one from Alexandria.", "No moments survive from a start with parallel spins."]}, "run_times": {"relaxation_and_ground_state": ["The learned potential PET-MAD, first guess at the structure, which DFT may not use (9 atoms): 13 s on 4 vCPUs (Intel Xeon).", "r²SCAN single point, 5 runs (9 atoms): from 10 s (275 k-points, light settings) to 23 s (540 k-points) on 4 vCPUs (Intel Xeon), summing to 96 s.", "r²SCAN relaxation, 4 runs (9 atoms): from 13 s (112 k-points, 4 steps) to 55 s (250 k-points, 14 steps) on 4 vCPUs (Intel Xeon), summing to 2.3 min.", "r²SCAN relaxation (9 atoms, 540 k-points, 6 steps): 13 s on 16 vCPUs (Intel Xeon).", "r²SCAN single point with band energies (9 atoms, 300 k-points, bands at 118 k-points): 11 s on 16 vCPUs (Intel Xeon).", "Together these used 23 vCPU-minutes."]}}